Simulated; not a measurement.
{"formula": "BiOBr", "space_group": "P4/nmm", "property": "the electronic and static permittivities, Born charges and optical vibrations at Γ", "method": {"name": "the dielectric response, starting from the crystal as relaxed in BLYP", "program": "our DFT code", "run_in": "BLYP", "as_run": ["Our DFT code calculated the response to a field and the vibrations at Γ by perturbation theory in BLYP, for the relaxed crystal."], "by_quantity": ["birefringence: BLYP, of the electrons alone, at long wavelengths; in size", "refractive index: BLYP, of the electrons alone, at long wavelengths"], "in_general": "Perturbation theory gives the electronic permittivity and, except in most magnets, the Born charges. Where it can't take the ground state's functional, another stands in. Harmonic vibrations give the ions' part. Against measurements, r²SCAN's electronic permittivity was typically 5% off (HSE06's 2%), at worst 31% high or 66% low, and the top frequency 3%. Across 120 crystals, r²SCAN's static permittivity was typically 4% off below 20, and 21% above. Our DFT code gives the electrons' response and force constants. A repeat uses VASP. Our own scripts take slopes where runs give only forces or Berry phases, impose symmetry and sum rules, find the modes, and apply Gonze and Lee's formulas."}, "notes": ["Our DFT code calculated the response to a field and the vibrations at Γ by perturbation theory in BLYP, for the relaxed crystal."], "caution": "Some of these results are doubtful; see the notes after them.", "structure": {"origin_choice": 2, "cell": {"a": 4.007, "c": 14.138}, "sites": [["Bi", "2c", 0.25, 0.25, 0.0902], ["O", "2a", 0.75, 0.25, 0], ["Br", "2c", 0.25, 0.25, 0.7914]], "relaxed_in": "BLYP", "starting_structure": "a measured one from the Crystallography Open Database"}, "values": {"electronic_permittivity": 3.73, "static_permittivity": null, "refractive_index": 1.931, "birefringence": 0.742, "lowest_optical_vibration_at_Γ_in_cm⁻¹": 25, "highest_vibration_at_Γ_without_the_longitudinal_shift_in_cm⁻¹": 464, "highest_vibration_at_Γ_with_the_longitudinal_shift_in_cm⁻¹": 475}, "notes_on_the_results": {"notes": ["Electronic permittivity ε∞, with the ions held: 4.61 in the plane of a and b and 1.97 along c, with a mean of 3.73. Well below the gap and above the vibrations, the mean gives a refractive index of 1.931, and the birefringence is 0.742, with the lower index for a field along c.", "Born charges in e, as means over directions: Bi +4.13 (principal values +1.21, +5.59 and +5.59), O −2.58 (principal values −3.48, −3.48 and −0.78), Br −1.55 (principal values −2.11, −2.11 and −0.42).", "The static permittivity is too unsure to count as a result. It rests on a polar vibration so soft, at 25 cm⁻¹, that a small error in the forces would change it by more than a fifth. As calculated, the static permittivity would be 160 in the plane of a and b and 2.19 along c, with a mean of 107. The polar vibrations' mean frequency, weighted by what each adds and taken over inverse squares, is only roughly 26 cm⁻¹.", "Optical vibrations at Γ, without the longitudinal shift, in cm⁻¹: 25* (×2), 35 (×2), 64 (×2), 92, 113*, 152, 237* (×2), 344, 399 (×2), 464*. Those marked * are infrared-active. The lowest one's kinetic energy is 70% Br and 29% Bi, and the highest one's 94% O. With the field that a long polar wave brings, the highest frequency in any direction is 475 cm⁻¹."], "on_the_method": {"caveats": ["The static permittivity is too unsure to count as a result. It rests on a polar vibration so soft, at 25 cm⁻¹, that a small error in the forces would change it by more than a fifth.", "Its layers, chains or molecules are all but unbound in this functional, so its volume probably depends on where the relaxation stopped."]}}, "run_times": {"this_calculation": ["Our DFT code, BLYP DFPT Γ-point phonons, permittivity and Born charges with their ground state (6 atoms, 64 k-points, further k-points of its own for the field's response, cell with vacuum): 20 s on 4 vCPUs (AMD EPYC)."]}}